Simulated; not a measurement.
{"formula": "CsMnS2", "space_group": "C2/c", "property": "relaxed structure and formation energy", "method": {"name": "r²SCAN+rVV10", "program": "dft", "known_error": "On compounds with a large volume per atom in our tests, it missed measured formation enthalpies by 0.06 eV per atom and volumes by 1.7% on average. Its competing phases and elements may have used any of our builds. Put on one zero, their energies agreed within 0.13 meV per atom in nine of ten, but about one magnetic run in fifty ended in another state."}, "notes": ["A learned potential took the relaxation's first steps, and DFT finished it. No distortion of lower symmetry was looked for, except any that an order of spins or orbitals brings, so the crystal may be unstable against one.", "The hull is built from a list of measured and predicted phases of these elements, in the same method. Most of those were relaxed by a learned potential and then loosely by DFT, which in a few left the potential's cell as it was.", "In our tests the cohesive energies of 22 transition metals missed by 0.4 eV per atom on average, and a compound carries its elements' errors in proportion.", "The formation energy is relative to bcc Cs, antiferromagnetic δ-Mn (lower in r²SCAN+rVV10 than its usual form) and orthorhombic S₈.", "Its gap is called direct or indirect in the zone of the magnetic cell, which is twice as large as the crystal's primitive cell and folds its bands.", "Without a U, the gap in r²SCAN+rVV10 of a compound with moments on an open d shell can be several times too narrow.", "r²SCAN+rVV10 can choose the wrong magnetic order, or give one to a crystal that really has none."], "values": {"formation_energy_eV_per_atom": -1.188, "energy_above_hull_meV_per_atom": 39, "cohesive_energy_eV_per_atom": 3.79, "band_gap_eV": 0.35, "gap_is_direct": false, "least_direct_gap_eV": 0.56, "density_g_per_cm3": 3.48, "volume_Å3_per_atom": 30.05, "magnetic_order": "antiferromagnetic", "kind_of_order_is_decided_in_this_method": true, "net_moment_μB_per_formula_unit": 0.0, "dimensions_of_bonding": 3, "is_polar": false, "nearest_neighbours_Å": {"Mn–S": 2.25, "Cs–S": 3.5}, "neighbours": {"Cs": "8 S at 3.50 to 3.70 Å", "Mn": "4 S at 2.25 Å and 2 Mn at 2.89 Å [MnS₄, with angles of 100, 101, 126 and 132°]", "S": "2 Mn at 2.25 Å (80° apart) and 4 Cs at 3.50 to 3.70 Å"}, "lowest_mixture_of_other_formulas": [{"formula": "Cs2Mn3S4", "space_group": "Ibam", "share_of_atoms": 0.75, "formation_energy_eV_per_atom": -1.342, "structure_is_from": "the Materials Project"}, {"formula": "Cs2S5", "space_group": "P2_12_12_1", "share_of_atoms": 0.146, "formation_energy_eV_per_atom": -0.779, "structure_is_from": "the Materials Project"}, {"formula": "Cs2S3", "space_group": "Cmc2_1", "share_of_atoms": 0.104, "formation_energy_eV_per_atom": -1.021, "structure_is_from": "the Materials Project"}], "energy_above_that_mixture_meV_per_atom": 39}, "structure": {"cell": {"a": 7.687, "b": 11.629, "c": 5.771, "beta": 111.24}, "sites": [["Cs", "4e", 0, 0.1543, 0.25], ["Mn", "4e", 0, 0.505, 0.25], ["S", "8f", 0.1997, 0.4169, 0.1026]], "relaxed_in": "r²SCAN+rVV10", "before_relaxation": {"source": "a calculated one, made by putting other elements into a structure from the Materials Project or the Crystallography Open Database and relaxing it with the learned potential PET-OMat", "space_group": "C2/c", "cell": {"a": 7.635, "b": 12.322, "c": 5.327, "beta": 110.25}, "sites": [["Cs", "4e", 0, 0.1477, 0.25], ["Mn", "4e", 0, 0.5006, 0.25], ["S", "8f", 0.174, 0.4031, 0.0874]]}}, "notes_on_the_results": {"notes": ["Through its 4 S, Mn shares edges with 2 Mn. That count leaves out Cs.", "Another structure of this formula, one built by analogy with a form of CsFeS₂, in space group Immm, lies 25 meV per atom above the crystal."]}, "run_times": {"relaxation_and_ground_state": ["r²SCAN+rVV10 single point, 7 runs (8 atoms): from 7 s (48 k-points, light settings) to 23 s (45 k-points, spin-polarised) on 4 vCPUs (Intel Xeon), summing to 97 s.", "r²SCAN+rVV10 single point, 39 runs (spin-polarised): from 6 s (8 atoms, 150 k-points, light settings) to 48 s (16 atoms, 96 k-points) on 16 vCPUs, summing to 10 min.", "r²SCAN+rVV10 relaxation, 13 runs (spin-polarised): from 10 s (8 atoms, 80 k-points, 2 steps) to 73 s (16 atoms, 48 k-points, 16 steps) on 16 vCPUs, summing to 6.1 min.", "r²SCAN+rVV10 single point with band energies, 2 runs (16 atoms, 90 k-points, spin-polarised): 32 s (bands at 29 k-points) and 58 s (bands at 110 k-points) on 16 vCPUs (Intel Xeon).", "Together these used 4.8 vCPU-hours."]}}